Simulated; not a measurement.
{"material": "amorphous Zr₀.₆Al₀.₄O₁.₈ on InSb", "family": "amorphous insulators on silicon, germanium and other cubic channels", "design": {"channel": "InSb", "host": "Zr", "guest": "Al", "share": 0.4, "nitrogen": 0}, "what": "one cell of amorphous Zr₀.₆Al₀.₄O₁.₈", "formula": "Al16Zr24O72", "method": "Quenched from the melt with the learned potential PET-MAD, which also gave the vibrations, and relaxed with its cell in r²SCAN (our DFT code). The gap with vibrations is from one snapshot, so its difference from the gap at rest is noisy. A gap is at Γ. It passes over one filled level for every 20 anions, and up to as many empty ones that are spread over fewer than ten atoms. The optical permittivity is from r²SCAN in VASP.", "check_against_measurements": {"summary": "This method failed its check, against internal photoemission from one group on 12 channels and photoemission from seven groups on silicon. Between channels, a change in the insulator's conduction edge over the channel's valence edge was 0.68 eV off (root mean square), where 0.5 was allowed and predicting no change gives 0.70. A change of insulator was 0.69 eV off for electrons, against 0.64, and 0.87 for holes, against 0.92. Without silica, both were about twice as far off as predicting no change. Against internal photoemission, the conduction edges of insulators other than silica lay 0.5 eV too low on silicon, on average, and 0.5 eV too high on germanium. Barriers for holes were 0.7 eV too high on average, and Al₂O₃'s and HfO₂'s on silicon 0.9 to 2.3 eV too high. Nine of the alloy channels weren't compared, SiGe among them. The channel's gap, which the barrier for electrons subtracts, is unchecked, as are the density, the permittivity and the bonds.", "properties": {}}, "caveats": ["By our own rule, a cell is partly crystallised if its cations' strongest Bragg peak is over half a perfect crystal's. Glassy ones have 0.15 to 0.4 of it, and some lie between.", "The hybrid's gaps of these glasses can miss those of real films by about 2 eV either way. Silica's is 9.9 eV against a measured 8.9 (Afanas'ev and Stesmans, 2000)."], "quench_ps": 13.8, "partly_crystallised": false, "density_g_cm3": 4.664, "optical_permittivity_zz": 3.944, "gap_ev": {"r2scan": 4.304, "hse06": 5.426, "dielectric_dependent_pbe0": 6.232, "dielectric_dependent_pbe0_with_vibrations": 6.139}, "cations": {"Al": {"anions_around": 4.375, "median_bond_angstrom": 1.789}, "Zr": {"anions_around": 6.667, "median_bond_angstrom": 2.155}}, "largest_force_left_ev_angstrom": 0.042, "structure_from_learned_potential": {"lattice_angstrom": [[11.101, 0.0, 0.0], [0.0, 11.101, 0.0], [0.0, 0.0, 11.101]], "sites_fractional": [["Al", 0.3624, 0.6385, 0.9469], ["O", 0.9676, 0.6085, 0.6485], ["Zr", 0.9313, 0.8371, 0.0248], ["O", 0.1894, 0.087, 0.3122], ["Zr", 0.4544, 0.4043, 0.7552], ["Al", 0.6417, 0.0901, 0.3725], ["Al", 0.6036, 0.3606, 0.9897], ["O", 0.6898, 0.2324, 0.3239], ["O", 0.8557, 0.2419, 0.5981], ["O", 0.7328, 0.6004, 0.7599], ["O", 0.8685, 0.2075, 0.8806], ["Zr", 0.3628, 0.5796, 0.5352], ["Zr", 0.4605, 0.0664, 0.9789], ["O", 0.2129, 0.5941, 0.9093], ["O", 0.3633, 0.627, 0.1049], ["O", 0.7835, 0.875, 0.1581], ["O", 0.8268, 0.9711, 0.9323], ["Zr", 0.8297, 0.3124, 0.2079], ["O", 0.1738, 0.5955, 0.5433], ["Al", 0.0218, 0.662, 0.5086], ["O", 0.547, 0.9822, 0.8197], ["O", 0.2263, 0.3289, 0.2505], ["Al", 0.8863, 0.6196, 0.7833], ["Zr", 0.4929, 0.5873, 0.2673], ["O", 0.6759, 0.5099, 0.9779], ["O", 0.9898, 0.966, 0.1669], ["O", 0.3019, 0.4833, 0.6974], ["O", 0.0139, 0.0737, 0.7169], ["O", 0.6186, 0.212, 0.9221], ["O", 0.8587, 0.3572, 0.3946], ["Zr", 0.563, 0.1311, 0.6866], ["Zr", 0.0465, 0.5464, 0.0354], ["O", 0.5861, 0.7719, 0.7308], ["O", 0.6269, 0.1492, 0.5191], ["O", 0.6063, 0.3206, 0.6722], ["Zr", 0.6932, 0.3361, 0.5007], ["Al", 0.0797, 0.0958, 0.198], ["O", 0.583, 0.429, 0.3784], ["Zr", 0.4983, 0.8507, 0.4484], ["O", 0.3378, 0.9316, 0.3943], ["O", 0.1606, 0.3967, 0.006], ["O", 0.1363, 0.7354, 0.7556], ["Zr", 0.9717, 0.214, 0.4556], ["Al", 0.3474, 0.8952, 0.2372], ["O", 0.4502, 0.3788, 0.9408], ["O", 0.6751, 0.8227, 0.5039], ["Al", 0.8734, 0.1525, 0.7301], ["Zr", 0.4091, 0.875, 0.7361], ["Zr", 0.315, 0.3495, 0.087], ["Zr", 0.0247, 0.8894, 0.7263], ["O", 0.1345, 0.5555, 0.1981], ["Al", 0.5553, 0.3169, 0.2658], ["O", 0.3819, 0.7613, 0.5888], ["O", 0.8092, 0.1448, 0.1151], ["Zr", 0.6022, 0.8543, 0.1334], ["Zr", 0.2975, 0.2276, 0.3915], ["Al", 0.844, 0.0176, 0.207], ["O", 0.8483, 0.8855, 0.6529], ["Zr", 0.227, 0.1292, 0.7285], ["O", 0.8809, 0.6524, 0.0554], ["O", 0.8914, 0.7702, 0.8407], ["O", 0.5234, 0.6556, 0.4424], ["O", 0.113, 0.3147, 0.4594], ["O", 0.0776, 0.9066, 0.9019], ["O", 0.3966, 0.2273, 0.7228], ["O", 0.5169, 0.5321, 0.6297], ["O", 0.09, 0.7304, 0.0367], ["O", 0.4611, 0.2015, 0.3288], ["O", 0.754, 0.5192, 0.5167], ["O", 0.8743, 0.7064, 0.4269], ["O", 0.1363, 0.2651, 0.8009], ["O", 0.7918, 0.0184, 0.3599], ["O", 0.4758, 0.9832, 0.5985], ["O", 0.2412, 0.1306, 0.5418], ["Zr", 0.1367, 0.5575, 0.7359], ["O", 0.3099, 0.6062, 0.3405], ["O", 0.9648, 0.1885, 0.2704], ["Zr", 0.8586, 0.881, 0.4726], ["Zr", 0.6505, 0.6505, 0.5901], ["O", 0.2074, 0.9434, 0.6622], ["O", 0.6258, 0.0158, 0.0422], ["O", 1.0, 0.03, 0.4664], ["O", 0.0498, 0.8212, 0.5249], ["O", 0.1097, 0.1556, 0.0573], ["O", 0.3357, 0.7895, 0.8954], ["O", 0.4633, 0.7811, 0.2639], ["O", 0.3307, 0.0298, 0.8419], ["O", 0.4198, 0.9387, 0.1023], ["O", 0.571, 0.964, 0.3134], ["O", 0.2128, 0.8215, 0.2237], ["Al", 0.1751, 0.7765, 0.9083], ["Zr", 0.1762, 0.9656, 0.4759], ["O", 0.6307, 0.661, 0.172], ["O", 0.6482, 0.7749, 0.9581], ["O", 0.9898, 0.5193, 0.8544], ["O", 0.3277, 0.4058, 0.4587], ["Al", 0.6257, 0.6366, 0.8769], ["O", 0.3745, 0.1882, 0.0736], ["Al", 0.2418, 0.6725, 0.2022], ["Al", 0.7486, 0.1165, 0.9691], ["Zr", 0.1701, 0.4674, 0.3658], ["Al", 0.8514, 0.5368, 0.387], ["O", 0.6539, 0.3347, 0.1355], ["O", 0.0088, 0.5401, 0.4029], ["O", 0.8037, 0.5062, 0.2376], ["O", 0.9364, 0.3858, 0.0722], ["Al", 0.7508, 0.5787, 0.1068], ["O", 0.4493, 0.4215, 0.1922], ["O", 0.4781, 0.5864, 0.8574], ["Zr", 0.0332, 0.2669, 0.9516], ["Zr", 0.7201, 0.891, 0.804], ["O", 0.7341, 0.0711, 0.7372]]}, "structure_after_r2scan": {"lattice_angstrom": [[11.033, 0.005, 0.214], [0.005, 10.932, -0.22], [0.214, -0.22, 11.147]], "sites_fractional": [["Al", 0.3651, 0.6505, 0.9518], ["O", 0.9698, 0.5813, 0.6582], ["Zr", 0.9262, 0.8386, 0.0234], ["O", 0.2132, 0.0752, 0.2547], ["Zr", 0.4618, 0.4124, 0.7564], ["Al", 0.6551, 0.087, 0.3768], ["Al", 0.6056, 0.3559, 0.9911], ["O", 0.6861, 0.2318, 0.3241], ["O", 0.8541, 0.2317, 0.5929], ["O", 0.7315, 0.6111, 0.7628], ["O", 0.8602, 0.2151, 0.8781], ["Zr", 0.3701, 0.5723, 0.5344], ["Zr", 0.4469, 0.0526, 0.9799], ["O", 0.2163, 0.5995, 0.9138], ["O", 0.367, 0.6402, 0.1079], ["O", 0.7843, 0.8861, 0.1576], ["O", 0.8227, 0.9718, 0.9225], ["Zr", 0.8326, 0.31, 0.2074], ["O", 0.1739, 0.5783, 0.5461], ["Al", 0.0216, 0.6448, 0.5238], ["O", 0.5385, 0.9792, 0.8195], ["O", 0.2301, 0.3252, 0.2458], ["Al", 0.8864, 0.6073, 0.7929], ["Zr", 0.506, 0.5897, 0.2712], ["O", 0.6854, 0.5053, 0.9811], ["O", 0.9982, 0.966, 0.1502], ["O", 0.3107, 0.4889, 0.6974], ["O", 0.008, 0.0712, 0.7154], ["O", 0.6155, 0.2057, 0.9211], ["O", 0.8602, 0.3485, 0.3921], ["Zr", 0.5581, 0.1304, 0.6925], ["Zr", 0.0589, 0.5582, 0.0481], ["O", 0.5746, 0.7803, 0.7052], ["O", 0.6179, 0.1482, 0.5199], ["O", 0.6112, 0.3201, 0.6805], ["Zr", 0.686, 0.3346, 0.5021], ["Al", 0.0882, 0.0994, 0.1648], ["O", 0.5776, 0.4314, 0.3804], ["Zr", 0.4968, 0.8574, 0.444], ["O", 0.351, 0.9731, 0.3975], ["O", 0.1645, 0.4019, 0.0061], ["O", 0.1361, 0.7264, 0.7569], ["Zr", 0.9691, 0.1961, 0.4488], ["Al", 0.3126, 0.942, 0.2453], ["O", 0.4566, 0.3849, 0.9414], ["O", 0.6765, 0.8454, 0.4934], ["Al", 0.8661, 0.1512, 0.7281], ["Zr", 0.3955, 0.8769, 0.7274], ["Zr", 0.3183, 0.3595, 0.0835], ["Zr", 0.0199, 0.8841, 0.7357], ["O", 0.1492, 0.5647, 0.2057], ["Al", 0.5551, 0.3173, 0.2636], ["O", 0.3614, 0.769, 0.5661], ["O", 0.8079, 0.1415, 0.1149], ["Zr", 0.5972, 0.8612, 0.1444], ["Zr", 0.2952, 0.214, 0.3823], ["Al", 0.8582, 0.0257, 0.2105], ["O", 0.8431, 0.8695, 0.659], ["Zr", 0.2229, 0.1391, 0.7183], ["O", 0.8863, 0.6533, 0.0645], ["O", 0.899, 0.7614, 0.8457], ["O", 0.5378, 0.662, 0.4457], ["O", 0.1065, 0.3036, 0.4425], ["O", 0.077, 0.9085, 0.9026], ["O", 0.3915, 0.237, 0.7164], ["O", 0.5244, 0.5336, 0.6246], ["O", 0.0939, 0.7436, 0.0454], ["O", 0.4561, 0.2014, 0.3107], ["O", 0.7554, 0.5041, 0.529], ["O", 0.8536, 0.6914, 0.4583], ["O", 0.1291, 0.2914, 0.779], ["O", 0.8085, 0.0282, 0.3685], ["O", 0.4659, 0.9886, 0.6023], ["O", 0.2223, 0.1242, 0.5349], ["Zr", 0.1386, 0.5409, 0.7406], ["O", 0.323, 0.5975, 0.3482], ["O", 0.9701, 0.1761, 0.2592], ["Zr", 0.8606, 0.8768, 0.4799], ["Zr", 0.663, 0.6622, 0.583], ["O", 0.2048, 0.9392, 0.665], ["O", 0.6149, 0.0145, 0.0424], ["O", 0.0164, 0.0104, 0.4536], ["O", 0.0455, 0.8049, 0.5356], ["O", 0.0961, 0.1628, 0.0254], ["O", 0.335, 0.799, 0.8956], ["O", 0.4588, 0.7809, 0.2737], ["O", 0.3243, 0.0396, 0.8323], ["O", 0.4042, 0.9357, 0.1123], ["O", 0.5837, 0.9657, 0.3076], ["O", 0.2092, 0.8243, 0.2873], ["Al", 0.1737, 0.7758, 0.9076], ["Zr", 0.1834, 0.9363, 0.4826], ["O", 0.6374, 0.6677, 0.1683], ["O", 0.645, 0.7773, 0.9538], ["O", 0.9903, 0.5105, 0.8678], ["O", 0.3255, 0.3924, 0.458], ["Al", 0.632, 0.6278, 0.8911], ["O", 0.3642, 0.1917, 0.058], ["Al", 0.2596, 0.6827, 0.2273], ["Al", 0.7428, 0.1142, 0.9727], ["Zr", 0.1744, 0.4625, 0.3669], ["Al", 0.8506, 0.5246, 0.3961], ["O", 0.6596, 0.3324, 0.1337], ["O", 0.0084, 0.5394, 0.4006], ["O", 0.7968, 0.5071, 0.2487], ["O", 0.9377, 0.394, 0.08], ["Al", 0.7592, 0.5733, 0.1137], ["O", 0.4568, 0.4264, 0.1883], ["O", 0.4834, 0.5921, 0.8607], ["Zr", 0.0246, 0.2873, 0.9354], ["Zr", 0.7083, 0.8865, 0.8054], ["O", 0.7289, 0.0658, 0.73]]}, "run_times": ["r²SCAN and HSE06 on the channel's crystal in our DFT code (8 atoms): 59 s on 16 vCPUs (AMD EPYC).", "melt, quench and vibrations of the glass with PET-MAD, 6 runs (112 atoms): 2,454 to 3,212 s each on 4 vCPUs (AMD EPYC).", "r²SCAN relaxation of the glass in our DFT code, 6 runs (112 atoms): 98 to 473 s each on 16 vCPUs (AMD EPYC, Intel Xeon).", "levels of the glass in our DFT code, once with HSE06 and twice with dielectric-dependent PBE0, 6 runs (112 atoms): 279 to 484 s each on 16 vCPUs (AMD EPYC, Intel Xeon).", "melt and quench of the insulator on the channel with PET-MAD, 10 runs (282 atoms): 693 to 4,387 s each on 16 vCPUs (AMD EPYC, Intel Xeon).", "r²SCAN relaxation of the stack in our DFT code, 10 runs (282 atoms): 493 to 1,653 s each on 16 vCPUs (AMD EPYC, Intel Xeon)."]}